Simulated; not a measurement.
{"formula": "Li6GeI8", "space_group": "Fm-3m", "property": "refractive index and optical absorption", "method": {"name": "r²SCAN+rVV10 by independent particles, moved to HSE06's gap, without excitons, local fields, phonons or spin–orbit coupling", "program": "dft", "known_error": "In our tests on 54 crystals with direct gaps over 1.2 eV, it missed the refractive index measured below the gap by 3% on average, while Abbe numbers were about a quarter too high, and absorption near the edge was often only half the measured."}, "notes": ["The onsets share the error of HSE06's gap. In our tests on 31 oxides and halides of Zn, Cd, Ga, In, Ge, Sn or Sb, HSE06's gap was nearly always narrower than the measured one, by 0.55 eV on average.", "The remaining notes are on the crystal's structure and ground state.", "The gap of a halide in r²SCAN+rVV10 is typically 25 to 35% too narrow, by our tests."], "caution": "Some of these results are doubtful; see the notes after them.", "structure": {"cell": {"a": 11.95}, "sites": [["Li", "24d", 0, 0.25, 0.25], ["Ge", "4a", 0, 0, 0], ["I", "8c", 0.25, 0.25, 0.25], ["I", "24e", 0.2504, 0, 0]], "relaxed_in": "r²SCAN+rVV10", "starting_structure": "a calculated one from the Alexandria database"}, "values": {"refractive_index_at_long_wavelengths": 2.19, "electronic_permittivity": 4.8, "refractive_index_at_589_nm": 2.3, "abbe_number": 14, "onset_of_direct_absorption_at_1_per_μm_eV": 3.64, "onset_above_band_gap_eV": 0.33, "onset_of_direct_absorption_at_10_per_μm_eV": 3.72, "direct_absorption_at_589_nm_per_μm": 0, "efficiency_of_an_ideal_solar_cell_0.5_μm_thick_by_direct_absorption_percent": 0.7}, "ground_state": {"method": "r²SCAN+rVV10", "program": "dft", "energy_above_hull_meV_per_atom": 1, "magnetic_order": "none"}, "notes_on_the_results": {"notes": ["Every transition is moved up by 0.48 eV, which makes the least direct gap 3.64 eV, as in HSE06. The band gap in HSE06 is 3.31 eV, and without phonons nothing is absorbed between the two.", "The transition across r²SCAN+rVV10's least direct gap, at L, is allowed: its Kane energy 2|p|²/m is 1.98 eV, as a mean over polarisations.", "Up to 11 eV, the mean ε₂, smoothed by 0.1 eV, has peaks of 6.0 at 5.1 eV and 11 at 7.1 eV.", "Spin–orbit coupling, which is left out, narrows the least direct gap by 0.11 eV, and may move the onsets by as much."]}, "run_times": {"this_property": ["HSE06 single point with band energies (15 atoms, 3×3×3 k-mesh, bands at 3 k-points): 11 s on 16 vCPUs (AMD EPYC).", "r²SCAN+rVV10 single point with independent-particle optics (15 atoms, 4×4×4 k-mesh, 160 bands, k·p interpolation between the k-points): 79 s on 4 vCPUs (Intel Xeon).", "r²SCAN+rVV10 single point with independent-particle optics (15 atoms, 4×4×4 k-mesh, 1 k-point for the optics, 33 empty bands): 37 s on 4 vCPUs (Intel Xeon).", "Together these used 11 vCPU-minutes."]}}